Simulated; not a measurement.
{"material": "amorphous Hf₇₆Si₂₄ oxide", "family": "amorphous high-κ oxides", "design": {"base": "Hf", "second": "Si", "second_percent": 24, "third": null, "third_percent": 0, "fourth": null, "fourth_percent": 0, "nitrogen": 0}, "nominal_atomic_percent": {"Hf": 25.33, "O": 66.67, "Si": 8.0}, "method": "One cell of this glass, which learned potentials quenched from the melt and DFT then relaxed. One cell's values scatter about the glass's. Springs kept the hot anions from pairing. So fast a quench leaves more disorder than a real glass has, and the composition may really crystallise or unmix. VASP then calculated the cells in r²SCAN+rVV10 at one k-point, without spin. A cell counts as relaxed if no force is over 0.15 eV/Å. A learned potential proposes how the ions follow a strain or a field, and directions in which it slides are pinned. That can leave one cell's modulus a fifth too high. The moduli are Voigt's averages, an upper bound. Neighbours are counted within 1.32 times the cation's usual distance to its three nearest anions, and their means are over the cations. The mean bond length averages each kind of bond's median. The formation energy is from the elements' crystals and molecules, whose runs had their own cutoff and k-meshes, with no correction. The electrons' responses are plain r²SCAN's. The spectrum is of independent electrons on a finer mesh, with the empty bands raised by HSE06's shift. Tauc's line is fitted where α is 30,000 to 200,000 per cm, and no gap is given where it ends well below the cells' lowest transitions. The index is at 633 nm, from ε∞ in a finite field, with that spectrum's dispersion.", "check_against_measurements": {"summary": "Against measurements on dense films and bulk glasses of oxides and oxynitrides, this method's mean error, and its root-mean-square error in a change, were: density 1% low and 5% (45 cases); Young's modulus 18% low and 21% (29 cases); index 1% high and 3% (34 cases); dielectric constant κ 3% low and 37% (76 cases); Tauc gap 13% low and 23% (31 cases, and 1 with no value). Over amorphous materials of all sorts, they were 1% high and 2% for 50 bond lengths, and 1% high and 13% for 53 coordination numbers. No formation energy or thermal conductivity was compared.", "properties": {"density": {"bar": "met", "least_change_taken_as_resolved": "12%"}, "Young's modulus": {"bar": "missed, with an error in a change of 21% (23% among films), against a bar of 11% and 64% for predicting no change", "least_change_taken_as_resolved": "26%"}, "refractive index": {"bar": "missed, with an error in a change of 4.1% among films, against a bar of 3.5% and 19% for predicting no change", "least_change_taken_as_resolved": "7%"}, "dielectric constant κ": {"bar": "missed, with an error in a change of 37% (45% among films), against a bar of 15% and 90% for predicting no change", "least_change_taken_as_resolved": "57%"}, "Tauc gap": {"bar": "missed, with an error in a change of 23%, against a bar of 9% and 39% for predicting no change", "least_change_taken_as_resolved": "26%"}, "mean bond length": {"bar": "missed, with an error in a change of 2.7% among films, against a bar of 2% and 22% for predicting no change", "least_change_taken_as_resolved": "4%"}, "mean coordination number": {"bar": "missed, with an error in a change of 13% (15% among films), against a bar of 10% and 69% for predicting no change", "least_change_taken_as_resolved": "17%"}}}, "atoms_in_the_cell": {"Hf": 26, "O": 68, "Si": 8}, "density_g_per_cm3": 7.733, "youngs_modulus_gpa": 125.245, "mean_coordination": 5.853, "mean_bond_length_angstrom": 2.037, "formation_energy_ev_per_atom": -3.531, "static_dielectric_constant": 14.41, "refractive_index": 1.953, "tauc_gap_ev": 5.69, "bulk_modulus_gpa": 117.525, "shear_modulus_gpa": 47.356, "electronic_dielectric_constant": 3.718, "hse06_gap_between_levels_at_gamma_ev": 5.454, "failures": [], "structure_from_the_learned_potential": {"cubic_cell_side_angstrom": 10.873, "positions_angstrom": {"Hf": [[8.61, 0.118, 6.976], [3.749, 9.016, 10.265], [1.048, 9.583, 7.667], [10.461, 2.618, 8.186], [5.349, 5.826, 8.754], [3.446, 1.48, 1.406], [8.494, 5.437, 6.246], [4.578, 8.507, 6.697], [5.884, 10.249, 1.535], [10.694, 7.495, 4.461], [8.93, 9.593, 2.066], [2.847, 10.426, 4.122], [10.554, 5.958, 9.366], [2.237, 6.393, 7.621], [7.115, 2.9, 7.782], [1.17, 10.456, 0.385], [6.098, 0.377, 4.813], [4.192, 7.298, 2.833], [8.292, 8.046, 7.994], [5.349, 5.513, 5.26], [8.23, 1.994, 2.157], [0.808, 4.551, 5.449], [7.308, 8.094, 4.717], [1.994, 1.595, 6.455], [2.48, 4.502, 2.47], [5.946, 2.851, 10.563]], "O": [[3.643, 2.889, 3.025], [5.263, 7.531, 4.606], [6.838, 1.289, 6.505], [7.831, 0.306, 1.219], [7.413, 9.925, 8.447], [1.223, 1.042, 4.449], [3.812, 2.863, 10.588], [9.74, 0.433, 3.003], [9.891, 2.903, 1.508], [4.255, 6.216, 6.834], [4.624, 9.871, 5.294], [6.78, 9.66, 3.282], [9.717, 0.736, 5.522], [2.875, 8.559, 3.627], [2.616, 8.298, 7.044], [10.737, 3.762, 9.959], [7.24, 5.947, 4.742], [7.435, 9.889, 5.663], [0.576, 7.272, 2.675], [7.961, 5.983, 0.712], [1.696, 3.117, 1.132], [7.529, 8.596, 0.915], [2.709, 3.513, 5.513], [2.65, 2.454, 8.179], [6.097, 1.303, 9.113], [7.145, 1.648, 3.711], [4.075, 7.398, 9.083], [8.943, 8.088, 3.457], [8.811, 1.543, 8.351], [1.346, 6.506, 5.693], [0.206, 9.514, 4.551], [0.527, 6.211, 0.274], [4.734, 9.934, 8.158], [6.798, 7.182, 9.509], [0.656, 4.969, 7.75], [5.501, 1.394, 1.041], [2.753, 6.301, 1.592], [5.119, 3.584, 8.581], [0.555, 0.816, 7.801], [5.809, 6.045, 2.277], [8.905, 3.613, 7.013], [9.214, 7.654, 9.933], [10.437, 9.457, 0.912], [4.626, 8.581, 1.283], [3.947, 1.364, 5.19], [6.567, 4.916, 7.103], [7.562, 3.445, 9.61], [3.733, 5.484, 3.868], [0.367, 1.34, 10.643], [1.893, 9.789, 9.385], [0.951, 4.37, 3.504], [2.212, 10.503, 6.237], [1.958, 0.235, 2.164], [5.616, 5.012, 10.727], [8.946, 6.088, 8.09], [5.365, 3.541, 4.988], [0.37, 2.815, 6.331], [3.183, 5.013, 8.986], [9.832, 9.421, 7.612], [9.976, 5.465, 4.895], [0.789, 7.429, 8.572], [2.039, 8.48, 0.609], [6.514, 7.718, 6.92], [3.323, 0.046, 0.072], [4.459, 0.17, 2.899], [8.957, 7.57, 5.989], [6.982, 3.618, 1.48], [5.68, 9.895, 10.386]], "Si": [[6.604, 5.214, 1.187], [6.014, 10.572, 8.958], [3.531, 3.422, 9.064], [7.846, 7.385, 10.771], [1.351, 7.162, 1.259], [3.955, 2.896, 4.652], [10.676, 0.241, 4.347], [0.214, 2.82, 0.438]]}}, "structure_relaxed_by_dft": {"cubic_cell_side_angstrom": 10.853, "positions_angstrom": {"Hf": [[8.598, 0.123, 6.962], [3.736, 9.003, 10.242], [1.047, 9.565, 7.643], [10.46, 2.614, 8.169], [5.347, 5.816, 8.739], [3.44, 1.476, 1.41], [8.476, 5.421, 6.233], [4.568, 8.475, 6.68], [5.871, 10.23, 1.532], [10.668, 7.472, 4.46], [8.909, 9.574, 2.074], [2.832, 10.395, 4.114], [10.523, 5.946, 9.35], [2.233, 6.386, 7.619], [7.102, 2.891, 7.767], [1.158, 10.429, 0.384], [6.079, 0.358, 4.818], [4.183, 7.282, 2.823], [8.28, 8.037, 7.969], [5.34, 5.5, 5.252], [8.216, 1.98, 2.168], [0.817, 4.548, 5.44], [7.292, 8.073, 4.697], [1.998, 1.593, 6.438], [2.487, 4.484, 2.451], [5.937, 2.845, 10.548]], "O": [[3.644, 2.873, 3.025], [5.245, 7.517, 4.602], [6.818, 1.274, 6.502], [7.814, 0.302, 1.221], [7.411, 9.908, 8.435], [1.226, 1.061, 4.436], [3.811, 2.865, 10.588], [9.713, 0.443, 2.99], [9.866, 2.908, 1.507], [4.237, 6.197, 6.821], [4.604, 9.846, 5.276], [6.768, 9.633, 3.282], [9.698, 0.759, 5.505], [2.857, 8.528, 3.617], [2.611, 8.287, 7.037], [10.717, 3.762, 9.942], [7.226, 5.934, 4.725], [7.429, 9.854, 5.663], [0.577, 7.259, 2.677], [7.962, 5.971, 0.707], [1.692, 3.102, 1.12], [7.513, 8.585, 0.918], [2.712, 3.509, 5.507], [2.613, 2.468, 8.184], [6.098, 1.307, 9.1], [7.125, 1.631, 3.715], [4.078, 7.398, 9.042], [8.926, 8.061, 3.451], [8.796, 1.553, 8.332], [1.341, 6.506, 5.684], [0.203, 9.508, 4.52], [0.514, 6.201, 0.276], [4.741, 9.929, 8.118], [6.786, 7.17, 9.493], [0.669, 4.949, 7.736], [5.495, 1.387, 1.043], [2.751, 6.293, 1.581], [5.101, 3.577, 8.565], [0.556, 0.806, 7.774], [5.818, 6.055, 2.281], [8.897, 3.606, 6.996], [9.201, 7.655, 9.906], [10.415, 9.413, 0.92], [4.612, 8.564, 1.28], [3.943, 1.358, 5.195], [6.556, 4.91, 7.089], [7.547, 3.462, 9.59], [3.739, 5.455, 3.851], [0.347, 1.333, 10.611], [1.888, 9.779, 9.366], [0.963, 4.36, 3.491], [2.199, 10.477, 6.204], [1.934, 0.236, 2.154], [5.603, 5.011, 10.713], [8.926, 6.074, 8.078], [5.374, 3.525, 4.996], [0.377, 2.815, 6.315], [3.178, 5.022, 8.996], [9.817, 9.401, 7.571], [9.962, 5.448, 4.881], [0.778, 7.42, 8.558], [2.032, 8.466, 0.606], [6.5, 7.687, 6.907], [3.311, 0.04, 0.08], [4.444, 0.164, 2.896], [8.942, 7.54, 5.978], [6.96, 3.611, 1.481], [5.663, 9.879, 10.367]], "Si": [[6.601, 5.207, 1.188], [6.008, 10.555, 8.94], [3.514, 3.428, 9.066], [7.836, 7.377, 10.752], [1.343, 7.151, 1.259], [3.961, 2.888, 4.646], [10.659, 0.259, 4.333], [0.206, 2.814, 0.437]]}}, "run_times": ["melt and quench on the learned potential PET-MAD-S 1.6 (with VASP's single points, to correct its pressure), 5 runs (99 to 102 atoms): 3,611 to 7,002 s each on 4 vCPUs (AMD EPYC, Intel Xeon).", "r²SCAN+rVV10 relaxation in VASP, 6 runs (99 to 102 atoms): 273 to 834 s each on 16 vCPUs (AMD EPYC, Intel Xeon).", "r²SCAN response to a field in VASP, 4 runs (99 to 102 atoms): 1,213 to 1,761 s each on 16 vCPUs (AMD EPYC).", "r²SCAN+rVV10 force constants in VASP, 4 runs (99 to 102 atoms): 426 to 990 s each on 16 vCPUs (AMD EPYC, Intel Xeon).", "r²SCAN+rVV10 elastic constants in VASP, 6 runs (99 to 102 atoms): 722 to 1,336 s each on 16 vCPUs (AMD EPYC, Intel Xeon).", "HSE06 levels in VASP, 4 runs (99 to 102 atoms): 149 to 331 s each on 16 vCPUs (AMD EPYC, Intel Xeon).", "r²SCAN optical spectrum in VASP, 4 runs (99 to 102 atoms): 424 to 755 s each on 16 vCPUs (AMD EPYC, Intel Xeon).", "melt and quench on the learned potential PET-MAD-S 1.6 (99 atoms): 7,107 s on 4 vCPUs (AMD EPYC)."]}